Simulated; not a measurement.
{"material": "amorphous SiO₂/largely crystalline HfO₂ with an oxide layer of 50% Sn and 50% Ti, at 10.9×10¹⁴ cations/cm²", "family": "thinner and thicker dipole layers between amorphous silica and largely crystalline hafnia", "design": {"dopant": "Ti", "codopant": "Sn", "share": 50, "cations": 12}, "added_cations_1e14_per_cm2": {"Sn": 5.44, "Ti": 5.44}, "method": "Learned potentials made this structure. NEP89 quenched the two films, and PET-MAD relaxed them, and then, with every mass set to 25 u, melted the middle of the stack at 5000 K, held it at 3200 K for 4.5 ps, cooled it to 1400 K in 9 ps and then to 100 K, and relaxed it. r²SCAN at 500 eV (PAW, Γ point, dipole correction) then relaxed it for up to 12 steps, towards 0.12 eV/Å. Atoms tagged 0 stayed where the potentials put them, and those tagged 2 moved as one body. The undoped stacks' and crystalline oxides' values were calculated beforehand in the DFT code, with the same PAW files. A threshold shift is the vacuum step of a blank, which is the same stack with a layer of HfO₂, less this stack's. The blank's layer has as many cations as this one. What HSE06 adds to the blank is taken from a blank with eight. No cell was tested for whether bonds still join the silica to the hafnia.", "check_against_measurements": "At this dose the method failed its check. With La, Al and Y, mean shifts from the blank were 0.37 V off, where predicting no shift gives 0.29, though the three came out in the measured order. From the stack with no layer, which wasn't the check's zero, they were 0.20 V off. The measured values were interpolated or scaled from other doses, and the other elements and quantities are unchecked at this one. No measured shift was compared for Sn. Measured with Ti alone, in other stacks: about +0.25 V for 1 nm of its oxide (Maeng et al., Applied Physics Letters 96, 082905, 2010).", "limits": "There is no silicon channel, gate metal or fixed charge, and the layer was put at the interface by hand. The potentials have no explicit long-range electrostatics. PET-MAD's energies favour large dipoles more than r²SCAN's do, so it probably exaggerates differences between layers. The slab's free faces can set its gap. The melt's height is fixed by an assumed volume for each oxide, which the added thickness mostly repeats.", "note": "This is one small glass. Its step scatters from glass to glass by 0.6 to 1.2 V, depending on the layer, so only the mean of many is a prediction. A state's shares are as the DFT code divides it among the atoms, and another division would give other shares.", "zero_of_the_shifts": "The blank only adds HfO₂ to HfO₂, which should shift nothing, yet its vacuum step lies 0.41 ± 0.05 V from that of the stack with no layer, for an unknown cause. So the zero of these shifts is unsure by about that much, and those from the blank were mostly more negative than the measured ones. This layer's mean shift is negative from the blank and positive from the stack with no layer, so the calculation doesn't show which way it moves a threshold.", "threshold_shift_of_all_cells_V": {"mean": -0.137, "standard_error": 0.065, "cells": 120, "mean_from_the_stack_with_no_layer": 0.294}, "r2SCAN": {"vacuum_step_hafnia_less_silica_eV": -1.696, "slab_gap_eV": 2.963, "highest_filled_state_shares": {"O": 0.95, "Si": 0.0, "Hf": 0.03, "Sn": 0.01, "Ti": 0.01}, "lowest_empty_state_shares": {"O": 0.25, "Si": 0.0, "Hf": 0.03, "Sn": 0.07, "Ti": 0.64}, "threshold_shift_V": -0.097, "largest_force_left_eV_per_angstrom": 0.103, "dopants": {"Sn": {"effective_coordination_number": 4.96, "oxygen_bond_angstrom": 2.028, "share_of_its_oxygens_on_Si": 0.07, "share_of_its_oxygens_on_Hf": 0.59}, "Ti": {"effective_coordination_number": 4.08, "oxygen_bond_angstrom": 1.843, "share_of_its_oxygens_on_Si": 0.28, "share_of_its_oxygens_on_Hf": 0.4}}, "Si_O_Si_bridges": 44, "oxygens_on_one_Si": 8, "O_O_bonds": 0}, "structure_from_the_learned_potentials": {"cell_angstrom": [10.5, 10.5, 31.0], "elements": "O O O O O O Si Si Si O O O Si O Si Si Si Si O O O O O Si O O O Si O O Si O O O Si O O O Si O O Si O O O O O Si Si O Si O O O O O Si O O Si O Si O Si Si Si O O Si O O O O Hf Hf O Hf Hf O O Hf O O O Hf O O O O O O O Hf O Hf O O O O O Hf Hf O O O Hf Hf Hf O Hf O Hf O O O Hf O Hf O O O O O Hf O O O O O Hf O O Hf O Hf O O O Hf O O Hf Hf O O O O Sn O O O Ti Ti O O O O Sn O Sn Ti O O O Sn O Ti Sn Ti Ti O O O O O O O O O Sn", "tags": "110011000000110100011000011101011011011011000001000010111000010101010111122221121222212121222121212221222112111121121212212111122212111111112212111111111111111111111111111111111111", "positions_angstrom": [[3.189, 6.886, 11.221], [2.818, 4.527, 10.275], [2.245, 6.961, 6.284], [9.739, 0.756, 5.497], [0.689, 10.437, 12.782], [7.52, 10.169, 9.866], [4.377, 3.445, 7.065], [8.325, 4.834, 6.846], [2.793, 5.748, 7.212], [3.972, 4.904, 6.433], [1.731, 2.239, 9.135], [9.006, 8.667, 5.825], [4.916, 9.914, 12.5], [5.534, 10.444, 18.074], [6.05, 4.673, 9.073], [8.263, 0.535, 10.985], [5.438, 9.182, 6.901], [8.047, 7.608, 6.622], [8.058, 1.578, 7.268], [3.467, 2.085, 11.104], [7.196, 6.737, 12.585], [2.16, 9.079, 8.034], [0.265, 2.458, 7.074], [9.608, 6.411, 8.856], [4.755, 3.789, 8.625], [6.909, 3.839, 10.167], [1.516, 7.474, 13.355], [0.007, 10.342, 11.356], [3.973, 8.956, 6.226], [7.837, 6.195, 15.408], [6.451, 1.424, 7.146], [7.965, 4.012, 12.473], [2.958, 2.758, 13.6], [10.213, 9.863, 7.704], [1.44, 3.316, 13.33], [1.152, 3.077, 11.716], [1.187, 9.284, 5.627], [5.307, 5.839, 9.945], [4.12, 2.246, 12.594], [9.506, 5.06, 7.958], [9.271, 6.072, 10.383], [0.723, 6.158, 13.899], [5.422, 9.258, 8.544], [1.712, 4.614, 7.684], [3.032, 2.526, 6.951], [6.487, 8.022, 6.495], [5.645, 2.652, 6.434], [3.654, 5.913, 10.019], [9.346, 2.083, 6.408], [3.34, 6.514, 8.525], [2.411, 8.58, 6.498], [6.914, 4.845, 7.692], [0.279, 0.21, 15.521], [8.411, 7.38, 8.231], [0.645, 9.408, 10.213], [6.193, 9.247, 13.172], [2.267, 3.002, 10.52], [0.404, 7.352, 8.628], [8.251, 6.157, 5.908], [1.647, 2.975, 7.706], [6.047, 0.08, 6.342], [3.048, 7.512, 12.71], [5.942, 1.275, 8.678], [6.842, 3.191, 11.674], [10.173, 9.781, 6.083], [5.939, 10.382, 9.55], [8.738, 3.546, 5.924], [3.927, 6.696, 13.808], [0.667, 8.96, 8.648], [4.673, 0.863, 13.167], [5.109, 10.232, 10.902], [3.554, 9.033, 12.646], [2.116, 5.101, 18.081], [2.165, 4.462, 23.97], [9.162, 4.456, 23.977], [0.413, 0.32, 23.679], [0.418, 7.045, 25.072], [7.461, 2.789, 21.313], [2.561, 7.618, 16.408], [7.416, 5.571, 23.692], [9.238, 5.537, 19.976], [7.416, 0.322, 23.686], [5.667, 5.901, 25.503], [0.397, 3.042, 23.488], [3.914, 1.792, 25.072], [0.475, 4.255, 19.87], [2.163, 0.652, 25.489], [5.726, 6.974, 21.661], [5.662, 3.09, 25.456], [2.075, 9.481, 21.822], [2.173, 8.345, 25.435], [3.932, 8.294, 23.483], [0.409, 1.793, 25.071], [3.974, 6.574, 19.852], [3.923, 7.047, 25.071], [5.849, 4.546, 18.442], [9.168, 8.342, 25.449], [5.766, 4.18, 21.602], [2.169, 5.905, 25.495], [2.156, 3.092, 25.438], [5.668, 9.707, 23.967], [0.434, 2.82, 21.359], [9.164, 0.647, 25.496], [3.917, 0.322, 23.677], [5.673, 8.343, 25.446], [7.518, 8.138, 21.374], [7.17, 2.88, 17.961], [5.668, 4.456, 23.979], [0.184, 3.321, 16.959], [3.944, 8.031, 21.42], [2.17, 4.215, 21.839], [3.935, 2.729, 21.345], [5.659, 0.647, 25.494], [9.166, 9.36, 21.925], [9.169, 4.17, 21.8], [7.412, 1.793, 25.079], [0.873, 1.85, 19.444], [9.164, 9.706, 23.97], [5.31, 2.555, 17.148], [9.171, 5.9, 25.5], [3.922, 3.043, 23.49], [5.693, 1.664, 21.62], [3.92, 5.569, 23.687], [0.834, 6.732, 17.449], [7.457, 6.605, 19.826], [2.861, 2.636, 17.416], [3.928, 1.399, 19.787], [9.155, 3.09, 25.454], [7.41, 3.04, 23.494], [2.166, 9.711, 23.963], [9.294, 6.908, 21.459], [0.414, 5.568, 23.686], [2.229, 5.523, 20.236], [0.6, 6.834, 19.571], [0.368, 8.249, 21.353], [9.224, 1.632, 21.102], [0.296, 6.039, 15.516], [7.994, 3.917, 19.584], [2.194, 0.212, 20.117], [5.742, 9.425, 21.804], [0.412, 8.293, 23.486], [7.42, 7.047, 25.078], [5.617, 0.134, 20.07], [7.422, 8.291, 23.488], [0.283, 8.557, 17.252], [3.863, 9.402, 20.022], [3.345, 10.456, 15.634], [5.735, 5.611, 20.154], [7.27, 1.625, 11.587], [5.387, 3.269, 12.386], [8.218, 3.496, 16.271], [1.315, 3.257, 18.262], [9.038, 5.214, 16.064], [8.84, 8.654, 14.51], [7.077, 1.629, 19.582], [2.132, 6.992, 21.615], [4.222, 5.217, 16.354], [4.054, 0.881, 17.241], [0.244, 2.852, 14.284], [7.06, 7.816, 14.251], [4.113, 6.881, 15.599], [9.462, 5.786, 17.785], [8.94, 9.898, 12.007], [2.356, 0.001, 18.077], [9.707, 1.968, 15.819], [9.785, 6.023, 13.223], [8.499, 5.703, 12.028], [9.069, 0.36, 19.495], [4.136, 4.067, 17.712], [9.624, 10.161, 13.998], [9.75, 1.088, 10.566], [3.652, 4.001, 19.741], [7.558, 9.562, 19.865], [8.566, 1.007, 14.483], [8.808, 1.358, 17.72], [2.147, 1.672, 21.632], [5.634, 7.772, 15.656], [0.256, 9.778, 19.9], [1.663, 4.92, 13.541], [1.724, 9.611, 16.404]]}, "structure_after_r2SCAN": {"cell_angstrom": [10.5, 10.5, 31.0], "elements": "O O O O O O Si Si Si O O O Si O Si Si Si Si O O O O O Si O O O Si O O Si O O O Si O O O Si O O Si O O O O O Si Si O Si O O O O O Si O O Si O Si O Si Si Si O O Si O O O O Hf Hf O Hf Hf O O Hf O O O Hf O O O O O O O Hf O Hf O O O O O Hf Hf O O O Hf Hf Hf O Hf O Hf O O O Hf O Hf O O O O O Hf O O O O O Hf O O Hf O Hf O O O Hf O O Hf Hf O O O O Sn O O O Ti Ti O O O O Sn O Sn Ti O O O Sn O Ti Sn Ti Ti O O O O O O O O O Sn", "tags": "110011000000110100011000011101011011011011000001000010111000010101010111122221121222212121222121212221222112111121121212212111122212111111112212111111111111111111111111111111111111", "positions_angstrom": [[3.35, 7.039, 11.161], [2.875, 4.596, 10.279], [2.245, 6.961, 6.284], [9.739, 0.756, 5.497], [0.957, 10.757, 12.565], [7.594, 10.196, 9.864], [4.377, 3.445, 7.065], [8.325, 4.834, 6.846], [2.793, 5.748, 7.212], [3.972, 4.904, 6.433], [1.731, 2.239, 9.135], [9.006, 8.667, 5.825], [5.192, 10.071, 12.51], [6.294, 10.748, 17.858], [6.05, 4.673, 9.073], [8.366, 0.609, 10.933], [5.438, 9.182, 6.901], [8.047, 7.608, 6.622], [8.058, 1.578, 7.268], [3.598, 2.167, 11.031], [7.483, 6.919, 12.613], [2.16, 9.079, 8.034], [0.265, 2.458, 7.074], [9.608, 6.411, 8.856], [4.755, 3.789, 8.625], [6.995, 3.861, 10.104], [1.808, 7.682, 13.271], [0.139, 10.522, 11.227], [3.973, 8.956, 6.226], [8.314, 6.502, 15.422], [6.451, 1.424, 7.146], [8.095, 4.125, 12.431], [3.143, 2.893, 13.513], [10.213, 9.863, 7.704], [1.682, 3.527, 13.186], [1.259, 3.136, 11.652], [1.187, 9.284, 5.627], [5.355, 5.857, 9.933], [4.292, 2.373, 12.496], [9.506, 5.06, 7.958], [9.357, 6.089, 10.401], [1.071, 6.328, 13.757], [5.422, 9.258, 8.544], [1.712, 4.614, 7.684], [3.032, 2.526, 6.951], [6.487, 8.022, 6.495], [5.645, 2.652, 6.434], [3.713, 5.971, 10.008], [9.346, 2.083, 6.408], [3.34, 6.514, 8.525], [2.411, 8.58, 6.498], [6.914, 4.845, 7.692], [0.905, 0.473, 15.337], [8.411, 7.38, 8.231], [0.7, 9.44, 10.191], [6.55, 9.499, 13.122], [2.365, 3.046, 10.458], [0.404, 7.352, 8.628], [8.251, 6.157, 5.908], [1.647, 2.975, 7.706], [6.047, 0.08, 6.342], [3.346, 7.65, 12.653], [5.942, 1.275, 8.678], [6.988, 3.284, 11.624], [10.173, 9.781, 6.083], [6.008, 10.38, 9.525], [8.738, 3.546, 5.924], [4.262, 6.789, 13.682], [0.667, 8.96, 8.648], [4.912, 1.04, 13.1], [5.224, 10.288, 10.898], [3.867, 9.158, 12.733], [2.817, 5.387, 17.854], [2.968, 4.764, 23.757], [9.965, 4.758, 23.764], [1.216, 0.623, 23.466], [1.221, 7.348, 24.859], [8.224, 3.075, 21.141], [3.161, 7.871, 16.253], [8.219, 5.873, 23.479], [9.991, 5.797, 19.81], [8.219, 0.624, 23.473], [6.47, 6.204, 25.29], [1.2, 3.344, 23.275], [4.717, 2.095, 24.858], [1.234, 4.538, 19.683], [2.966, 0.955, 25.276], [6.515, 7.253, 21.458], [6.465, 3.392, 25.243], [2.872, 9.762, 21.612], [2.976, 8.648, 25.222], [4.735, 8.597, 23.27], [1.212, 2.096, 24.858], [4.763, 6.827, 19.653], [4.726, 7.35, 24.858], [6.574, 4.807, 18.262], [9.972, 8.645, 25.236], [6.525, 4.476, 21.38], [2.972, 6.208, 25.282], [2.959, 3.394, 25.225], [6.471, 10.009, 23.754], [1.232, 3.112, 21.164], [9.968, 0.95, 25.283], [4.72, 0.624, 23.464], [6.476, 8.646, 25.233], [8.301, 8.426, 21.17], [7.848, 3.135, 17.837], [6.471, 4.759, 23.766], [0.888, 3.488, 16.837], [4.727, 8.305, 21.215], [2.961, 4.516, 21.627], [4.707, 3.018, 21.143], [6.462, 0.949, 25.281], [9.956, 9.673, 21.694], [9.955, 4.462, 21.602], [8.215, 2.096, 24.866], [1.67, 2.132, 19.288], [9.967, 10.009, 23.756], [6.022, 2.818, 16.971], [9.974, 6.202, 25.287], [4.725, 3.345, 23.277], [6.452, 1.949, 21.443], [4.723, 5.872, 23.474], [1.463, 6.991, 17.279], [8.236, 6.904, 19.627], [3.588, 2.882, 17.2], [4.709, 1.678, 19.588], [9.958, 3.393, 25.241], [8.213, 3.342, 23.28], [2.969, 10.013, 23.75], [10.07, 7.204, 21.268], [1.217, 5.87, 23.473], [2.992, 5.811, 20.014], [1.349, 7.117, 19.38], [1.155, 8.526, 21.148], [10.008, 1.931, 20.91], [0.858, 6.245, 15.393], [8.7, 4.211, 19.428], [2.986, 0.499, 19.931], [6.539, 9.709, 21.589], [1.215, 8.595, 23.273], [8.223, 7.349, 24.865], [6.382, 0.413, 19.867], [8.225, 8.594, 23.275], [0.926, 8.83, 17.068], [4.649, 9.671, 19.812], [4.004, 10.692, 15.462], [6.536, 5.906, 19.939], [7.418, 1.719, 11.574], [5.525, 3.421, 12.302], [8.864, 3.754, 16.177], [2.065, 3.531, 18.077], [9.578, 5.502, 15.922], [9.315, 8.873, 14.423], [7.837, 1.897, 19.442], [2.916, 7.28, 21.395], [4.93, 5.428, 16.157], [4.774, 1.126, 17.035], [0.5, 3.252, 14.216], [7.519, 8.115, 14.186], [4.628, 7.064, 15.434], [10.132, 6.016, 17.643], [9.155, 10.073, 11.988], [3.088, 0.249, 17.894], [10.291, 2.191, 15.75], [10.058, 6.109, 13.265], [8.72, 5.793, 12.085], [9.852, 0.613, 19.362], [4.855, 4.308, 17.53], [10.099, 10.403, 13.935], [9.812, 1.178, 10.387], [4.339, 4.245, 19.502], [8.332, 9.833, 19.645], [9.06, 1.21, 14.496], [9.512, 1.591, 17.603], [2.943, 1.958, 21.453], [6.082, 8.054, 15.535], [1.05, 10.055, 19.7], [1.982, 5.129, 13.23], [2.373, 9.887, 16.237]]}, "run_times": ["melt and quench of 2 cells with the learned potential PET-MAD, 64 runs (180 atoms): 2,502 to 6,397 s each on 4 vCPUs (AMD EPYC, Intel Xeon).", "r²SCAN relaxation, 127 runs (180 atoms): 124 to 801 s each on 16 vCPUs (AMD EPYC, Intel Xeon).", "HSE06 single point, 4 runs (180 atoms): 538 to 1,555 s each on 16 vCPUs (AMD EPYC, Intel Xeon)."]}